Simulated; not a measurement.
{"formula": "Sr2Zr3O8", "space_group": "C2/m", "property": "point defect", "of": {"defect": "La on Sr's site"}, "method": {"name": "HSE06 supercell at one k-point, with the atoms held where r²SCAN left them after a search in PBEsol, and corrected for its size", "program": "VASP 6.6.1, with our DFT code for the band gap and the permittivities, and pydefect 0.10.1 for the correction"}, "notes": ["Charges from +1 to −1 were calculated, in a supercell of 65 atoms whose images lie 10.0 Å apart. There, at one mean-value k-point, away from Γ, VASP relaxed ten defect structures with PBEsol, and then, with r²SCAN, the best at each charge that the defect held. A relaxation stops, often at its first step in the second functional, once it is predicted to gain under 4 meV more in the first or 8 meV in the second, and that gain is counted. One that runs out of steps may have up to 50 meV left. The size correction (after Kumagai and Oba) uses a static permittivity of 9.8 to 19.8 by axis.", "Only the nearest neighbours are listed, so longer bonds may be left out.", "The remaining notes are on the crystal's structure and ground state.", "The gap in r²SCAN is typically 20 to 30% too narrow, by our tests."], "caution": "Some of these results are doubtful; see the notes after them.", "values": {"host_band_gap_eV": 5.5, "stable_charges": [1, 0], "further_charges_may_be_stable": true, "transition_levels": [{"charges": "+1/0", "above_valence_band_eV": null, "below_conduction_band_eV": null}]}, "structure": {"cell": {"a": 11.857, "b": 6.581, "c": 5.492, "beta": 110.93}, "sites": [["Sr", "4i", 0.2801, 0, 0.842], ["Zr", "2a", 0, 0, 0], ["Zr", "4h", 0, 0.2631, 0.5], ["O", "4i", 0.0966, 0, 0.4079], ["O", "4i", 0.3972, 0, 0.5465], ["O", "8j", 0.1037, 0.2163, 0.8916]], "relaxed_in": "r²SCAN", "starting_structure": "a guess, made by putting other elements into a structure that a learned potential had relaxed, and scaling its cell"}, "ground_state": {"method": "r²SCAN", "program": "our DFT code", "energy_above_hull_meV_per_atom": 62, "magnetic_order": "none"}, "notes_on_the_results": {"notes": ["VASP then ran HSE06 on two of the defect's structures and on the perfect cell, with the atoms held. Those are the states that were stable in r²SCAN or might become so, with any other spin that lay lowest in PBEsol but that neither of the two could hold, and the hybrid hasn't tested any other charge. The valence-band top is the perfect cell's highest level, moved by r²SCAN's step from its k-point to the true top, and the gap of 5.5 eV is HSE06's by our DFT code.", "As the Fermi level rises through the gap, the defect's charge goes from +1 to 0. (+1/0) isn't settled: at a charge of 0, the study in r²SCAN, with self-interaction taken out, traps its electron, and the hybrid binds it less than that study does, and by under 0.6 eV if at all, on a structure from that study. It isn't known whether the defect can turn negative.", "Counting from the valence-band top, the study from r²SCAN's energies, in the same gap, has (+1/0) at 4.86 eV. That study's energy at a charge of 0 isn't plain r²SCAN's, whose self-interaction tends to spread a carrier. The trapped electron's energy is taken from its orbital, as calculated in the same structure without that carrier.", "At a charge of +1, it has 6 O at 2.39 to 2.54 Å, where Sr had 6 O at 2.47 to 2.62 Å.", "With self-interaction taken out, the study in r²SCAN traps an electron 0.64 eV from the conduction-band bottom, at a charge of 0. Methods can differ by half an eV or more on such a carrier, even on one structure.", "Where La has a partly filled d or f shell, its levels are less sure, since its structures and spins come from semilocal functionals, and a hybrid too can misplace such a shell. At a charge of −1 the extra electrons spread widely from each of the search's usual starting structures that settled in PBEsol, whose conduction band lies too low. So four distorted starting structures were relaxed again at a k-point where that band lies 0.19 eV higher. None gave a settled structure with those electrons localised in the gap. A DX centre isn't ruled out.", "These further numbers aren't settled. A state at a charge of 0 isn't counted, since a carrier is bound less than in r²SCAN with its self-interaction taken out. If it is counted, then by HSE06's own states, at +1 and 0, (+1/0) lies 0.21 eV below the conduction-band bottom.", "No starting structure put a second electron into the first one's distortion, so a state with two may lie lower than any here, which would deepen its level or add one.", "HSE06 often makes so wide a gap too narrow, by a few tenths of an eV or, in the widest, by over 2 eV, so levels may lie further from one edge or both than is given, and one just inside the true gap may be missed."], "on_the_method": {"known_error": "Twenty donors' levels were 0.13 eV from measured ones on average, but the eight deeper than 0.1 eV were 0.3 off and the worst 1.2."}}, "run_times": {"this_property": ["Our DFT code, r²SCAN single point (13 atoms, 48 k-points): 6 s on 4 vCPUs (AMD EPYC).", "Our DFT code, HSE06 single point with band energies (13 atoms, 30 k-points, bands at 6 k-points): 82 s on 16 vCPUs (AMD EPYC).", "Our DFT code, r²SCAN single point with band energies (13 atoms, 100 k-points, bands at 4 k-points): 10 s on 4 vCPUs (AMD EPYC).", "Our DFT code, r²SCAN DFPT Γ-point phonons, permittivity and Born charges with their ground state (13 atoms, 48 k-points, further k-points of its own for the field's response): 20 s on 16 vCPUs (AMD EPYC).", "pydefect, finite-size charge corrections, 20 runs: 2 to 4 s each on 4 vCPUs (AMD EPYC), summing to 54 s.", "Its runs, timed or not, include those on the perfect crystal, and the semilocal search for the defect's structures."]}}